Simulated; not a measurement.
{"formula": "Zn(IO3)(OH)", "space_group": "Cc", "property": "piezoelectric response", "method": {"name": "r²SCAN+rVV10, from the Berry phases and stresses of strained cells, the Born charges and the vibrations at Γ, at 0 K, with the response to a field in r²SCAN", "program": "dft", "known_error": "In our tests of r²SCAN on three crystals like wurtzite, d₃₃ was 2 to 20% from the measured one, and a soft crystal's coefficients, or those whose electrons' and atoms' parts largely cancel, can be much further off."}, "notes": ["The coefficients are the independent ones of one domain, in Voigt's notation, with x along a and y in the plane of a and b. e is for a held strain, and d for a free crystal. Both change sign in the inverted crystal.", "The values leave out spin–orbit coupling.", "The remaining notes are on the crystal's structure and ground state.", "The gap in r²SCAN+rVV10 is typically 20 to 30% too narrow, by our tests."], "structure": {"cell": {"a": 5.522, "b": 11.221, "c": 6.261, "beta": 96.69}, "sites": [["Zn", "4a", 0, 0.0451, 0], ["H", "4a", 0.2035, 0.4356, 0.7538], ["I", "4a", 0.3845, 0.1808, 0.7186], ["O", "4a", 0.1517, 0.343, 0.406], ["O", "4a", 0.1518, 0.1927, 0.9026], ["O", "4a", 0.3267, 0.0278, 0.6291], ["O", "4a", 0.3799, 0.4301, 0.7813]], "relaxed_in": "r²SCAN+rVV10", "starting_structure": "a calculated one from the Materials Project"}, "values": {"largest_longitudinal_e_C_per_m2": null, "largest_longitudinal_d_pC_per_N": null, "largest_shear_d_pC_per_N": null, "size_of_hydrostatic_d_pC_per_N": null, "largest_longitudinal_g_mV_m_per_N": null, "largest_thickness_coupling_k2_percent": null, "largest_shear_thickness_coupling_k2_percent": null, "largest_clamped_film_e31f_C_per_m2": null, "largest_harvesting_figure_GPa": null, "e_C_per_m2": null, "d_pC_per_N": null}, "ground_state": {"method": "r²SCAN+rVV10", "program": "dft", "energy_above_hull_meV_per_atom": 56, "magnetic_order": "none"}, "notes_on_the_results": {"notes": ["No reliable coefficients were found. With the atoms free, the lowest eigenvalue of the elastic constants, which counts a shear's constant twice, is −31.1 GPa. That rests on the vibration at 32 cm⁻¹, a small error in which would change it greatly, so the calculation can't tell whether the crystal is mechanically stable. The lowest eigenvalue belongs to a strain in the proportions ε₄ = 1, ε₆ = 0.6, with x along a and y in the plane of a and b. What the strained cells gave in r²SCAN+rVV10 follows. Those numbers are for a cell that is held in this shape, and don't count as results. Elastic constants, with the atoms free and no field: C₁₁ = 64.4, C₁₂ = 16.2, C₁₃ = 18.7, C₂₂ = 48.0, C₂₃ = 23.2, C₃₃ = 52.3, C₄₄ = −3.4, C₅₅ = 19.1, C₆₆ = 15.0, C₁₅ = 1.5, C₂₅ = −5.8, C₃₅ = 3.6 and C₄₆ = −19.2 GPa. Piezoelectric stress coefficients, with x along a and y in the plane of a and b: e₁₁ = 0.74, e₁₂ = −0.13, e₁₃ = 0.20, e₁₅ = 0.72, e₂₄ = 0.11, e₂₆ = 0.13, e₃₁ = 0.37, e₃₂ = 0.29, e₃₃ = 0.61 and e₃₅ = 0.10 C/m².", "The remaining notes are on the crystal's structure and ground state.", "Another structure of this formula, in space group Cc too but with its atoms arranged differently, lies 6 meV per atom below the crystal."]}, "run_times": {"this_property": ["r²SCAN+rVV10 finite-difference Γ-point phonons with their ground state (14 atoms, 48 k-points): 93 s on 16 vCPUs (AMD EPYC).", "r²SCAN DFPT permittivity and Born charges with their ground state (14 atoms, 48 k-points, further k-points of its own for the field's response): 12 s on 16 vCPUs (AMD EPYC).", "r²SCAN+rVV10 single point with Berry-phase polarisation, 5 runs (14 atoms, 100 k-points): 15 to 27 s each on 4 vCPUs, summing to 1.7 min.", "r²SCAN+rVV10 single point with Berry-phase polarisation, 4 runs (14 atoms, 100 k-points): 9 to 11 s each on 16 vCPUs (AMD EPYC), summing to 39 s.", "Together these used 45 vCPU-minutes."]}}